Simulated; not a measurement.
{"formula": "Ca3Cu3Ga8", "space_group": "C2/m", "property": "relaxed structure and formation energy", "method": {"name": "r²SCAN", "program": "dft", "known_error": "On alloys and other crystals with few anions or none in our tests, it missed measured formation enthalpies by 0.05 eV per atom and volumes by 1.5% on average. Its competing phases and elements may have used any of our builds. Put on one zero, their energies agreed within 0.13 meV per atom in nine of ten, but about one magnetic run in fifty ended in another state."}, "notes": ["A learned potential took the relaxation's first steps, and DFT finished it. No distortion of lower symmetry was looked for, except any that an order of spins or orbitals brings, so the crystal may be unstable against one.", "The hull is built from a list of measured and predicted phases of these elements, in the same method. Most of those were relaxed by a learned potential and then loosely by DFT, which in a few left the potential's cell as it was.", "In our tests the cohesive energies of 22 transition metals missed by 0.4 eV per atom on average, and a compound carries its elements' errors in proportion.", "The states at the Fermi level are averaged over about 0.1 eV.", "A label such as Ca1 counts that element's sites, in the structure's order.", "The formation energy is relative to fcc Ca, fcc Cu and α-Ga."], "structure": {"cell": {"a": 15.639, "b": 4.244, "c": 9.378, "beta": 126.39}, "sites": [["Ca", "2a", 0, 0, 0], ["Ca", "4i", 0.295, 0, 0.2926], ["Cu", "2c", 0, 0, 0.5], ["Cu", "4i", 0.3465, 0, 0.9891], ["Ga", "4i", 0.1406, 0, 0.4268], ["Ga", "4i", 0.1482, 0, 0.8728], ["Ga", "4i", 0.344, 0, 0.7206], ["Ga", "4i", 0.4962, 0, 0.3128]], "relaxed_in": "r²SCAN", "before_relaxation": {"source": "a calculated one from the Alexandria database", "space_group": "C2/m", "cell": {"a": 15.773, "b": 4.309, "c": 9.54, "beta": 126.83}, "sites": [["Ca", "2a", 0, 0, 0], ["Ca", "4i", 0.2946, 0, 0.2921], ["Cu", "2c", 0, 0, 0.5], ["Cu", "4i", 0.3472, 0, 0.9881], ["Ga", "4i", 0.1409, 0, 0.4267], ["Ga", "4i", 0.1478, 0, 0.8714], ["Ga", "4i", 0.3453, 0, 0.7221], ["Ga", "4i", 0.4959, 0, 0.3152]]}}, "values": {"formation_energy_eV_per_atom": -0.375, "energy_above_hull_meV_per_atom": 61, "cohesive_energy_eV_per_atom": 3.28, "band_gap_eV": 0.0, "states_at_fermi_level_per_eV_per_atom": 0.28, "unenhanced_sommerfeld_coefficient_mJ_per_K2_per_mol_of_atoms": 0.66, "density_g_per_cm3": 5.76, "volume_Å3_per_atom": 17.9, "magnetic_order": "none", "dimensions_of_bonding": 3, "is_polar": false, "nearest_neighbours_Å": {"Cu–Ga": 2.46, "Ga–Ga": 2.62, "Ca–Ga": 2.99}, "neighbours": {"Ca1": "8 Ga (4 at 3.12, 2 at 3.17 and 2 at 3.23 Å) and 4 Cu at 3.16 Å", "Ca2": "10 Ga at 2.99 to 3.32 Å and 5 Cu (2 at 3.07, 2 at 3.34 and 1 at 3.39 Å)", "Cu1": "8 Ga (2 at 2.66, 4 at 2.73 and 2 at 2.82 Å) and 4 Ca at 3.34 Å", "Cu2": "5 Ga (2 at 2.46, 2 at 2.50 and 1 at 2.61 Å) and 4 Ca (2 at 3.07 and 2 at 3.16 Å)", "Ga1": "5 Ga (2 at 2.62, 1 at 2.70 and 2 at 2.81 Å), 1 Cu at 2.66 Å and 4 Ca (2 at 3.05, 1 at 3.23 and 1 at 3.32 Å)", "Ga2": "4 Cu (2 at 2.46, 1 at 2.61 and 1 at 2.82 Å), 2 Ga at 2.82 Å and 4 Ca (2 at 3.05 and 2 at 3.17 Å)", "Ga3": "1 Cu at 2.50 Å, 4 Ga (2 at 2.62 and 2 at 2.70 Å) and 4 Ca (2 at 2.99 and 2 at 3.12 Å)", "Ga4": "3 Cu (1 at 2.50 and 2 at 2.73 Å), 5 Ga (1 at 2.70, 2 at 2.81 and 2 at 2.82 Å) and 2 Ca at 3.04 and 3.16 Å"}, "shortest_distances_of_other_pairs_Å": {"Ca–Ca": 3.71, "Cu–Cu": 3.79}, "lowest_mixture_of_other_formulas": [{"formula": "CaCuGa3", "space_group": "Cmcm", "share_of_atoms": 0.612, "formation_energy_eV_per_atom": -0.424, "structure_is_from": "Alexandria"}, {"formula": "CaGa2", "space_group": "P6_3/mmc", "share_of_atoms": 0.245, "formation_energy_eV_per_atom": -0.601, "structure_is_from": "the Materials Project"}, {"formula": "CaCu9Ga4", "space_group": "I4/mcm", "share_of_atoms": 0.143, "formation_energy_eV_per_atom": -0.201, "structure_is_from": "Alexandria"}], "energy_above_that_mixture_meV_per_atom": 61}, "notes_on_the_results": {"notes": ["Another structure of this formula, one from Alexandria in space group Immm, lies 39 meV per atom below the crystal. That structure has a formation energy of −0.414 eV per atom and 17.8 Å³ per atom, and is listed with 14 atoms in its primitive cell. On its own mesh of k-points, that structure's gap is zero in r²SCAN.", "No moments survive from a start with parallel spins."]}, "run_times": {"relaxation_and_ground_state": ["The learned potential PET-MAD, first guess at the structure, which DFT may not use (14 atoms): 12 s on 4 vCPUs (Intel Xeon).", "r²SCAN single point, 2 runs (14 atoms): 14 s (135 k-points, light settings) and 21 s (40 k-points, spin-polarised) on 4 vCPUs (Intel Xeon).", "r²SCAN single point, 2 runs (14 atoms): 17 s (135 k-points, spin-polarised, light settings) and 26 s (400 k-points) on 16 vCPUs (Intel Xeon).", "r²SCAN relaxation, 2 runs (14 atoms): 31 s (144 k-points, 6 steps) and 35 s (400 k-points, 4 steps) on 16 vCPUs (Intel Xeon).", "r²SCAN single point with band energies (14 atoms, 225 k-points, bands at 258 k-points): 11 s on 16 vCPUs (AMD EPYC).", "Together these used 35 vCPU-minutes."]}}